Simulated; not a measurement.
{"formula": "C7H6Br2N4Zn", "space_group": "P2_1/c", "property": "refractive index and optical absorption", "method": {"name": "r²SCAN+rVV10 by independent particles, moved to HSE06's gap, without excitons, local fields, phonons or spin–orbit coupling", "program": "dft", "known_error": "In our tests on 54 crystals with direct gaps over 1.2 eV, it missed the refractive index measured below the gap by 3% on average, while Abbe numbers were about a quarter too high, and absorption near the edge was often only half the measured."}, "notes": ["Local fields would lower the index and the absorption most for light polarised perpendicular to its chains.", "The onsets rest on HSE06's gap, which is too narrow in such halides, and leave out excitons, which lower a real edge and so take back part of that error. In our tests on five, that gap lay from 1.5 eV under the measured edge of absorption to 0.3 above it.", "The remaining notes are on the crystal's structure and ground state.", "The gap in r²SCAN+rVV10 is typically 20 to 30% too narrow, by our tests."], "caution": "Some of these results are doubtful; see the notes after them.", "structure": {"cell": {"a": 6.686, "b": 18.111, "c": 8.531, "beta": 101.78}, "sites": [["Zn", "4e", 0.1073, 0.1383, 0.3295], ["C", "4e", 0.2772, 0.1141, 0.0314], ["C", "4e", 0.3025, 0.1333, 0.6739], ["C", "4e", 0.325, 0.582, 0.863], ["C", "4e", 0.3519, 0.5984, 0.7098], ["C", "4e", 0.4586, 0.1244, 0.807], ["C", "4e", 0.4821, 0.6963, 0.4367], ["C", "4e", 0.4872, 0.5915, 0.9908], ["N", "4e", 0.2863, 0.1471, 0.1693], ["N", "4e", 0.3297, 0.1164, 0.5273], ["N", "4e", 0.4218, 0.1433, 0.9601], ["N", "4e", 0.4377, 0.1994, 0.1903], ["H", "4e", 0.1561, 0.1565, 0.6849], ["H", "4e", 0.175, 0.0701, 0.9812], ["H", "4e", 0.1808, 0.5611, 0.8836], ["H", "4e", 0.2309, 0.591, 0.605], ["H", "4e", 0.3576, 0.7295, 0.4609], ["H", "4e", 0.4703, 0.5794, 0.1117], ["Br", "4e", 0.0465, 0.7489, 0.1158], ["Br", "4e", 0.1277, 0.5413, 0.2637]], "relaxed_in": "r²SCAN+rVV10", "starting_structure": "a measured one from the Crystallography Open Database"}, "values": {"refractive_index_at_long_wavelengths": 1.79, "electronic_permittivity": 3.19, "refractive_index_at_589_nm": 1.83, "refractive_index_at_589_nm_by_polarisation": {"along b": 1.74, "at 28° from a": 1.83, "at 16° from c": 1.91}, "birefringence_at_long_wavelengths": 0.158, "birefringence_at_589_nm": 0.175, "abbe_number": 27, "onset_of_direct_absorption_at_1_per_μm_eV": 4.4, "onset_above_band_gap_eV": 0.18, "onset_of_direct_absorption_at_10_per_μm_eV": 4.7, "direct_absorption_at_589_nm_per_μm": 0, "efficiency_of_an_ideal_solar_cell_0.5_μm_thick_by_direct_absorption_percent": 0.0}, "ground_state": {"method": "r²SCAN+rVV10", "program": "dft", "energy_above_hull_meV_per_atom": 234, "magnetic_order": "none"}, "notes_on_the_results": {"notes": ["Every transition is moved up by 0.88 eV, which makes the least direct gap 4.23 eV, as in HSE06. That is also its band gap.", "The transition across r²SCAN+rVV10's least direct gap, at Γ, is weak: its Kane energy 2|p|²/m is 0.02 eV, as a mean over polarisations. Several states lie at each end, and the Kane energy is summed over those at one end. The first transition at that point whose mean Kane energy is 1 eV or more lies 0.91 eV higher.", "The polarisations' onsets lie close together: their spread, from where one reaches 1 per μm to where all do, is 0.05 eV.", "Up to 11 eV, the mean ε₂, smoothed by 0.1 eV, has peaks of 2.2 at 5.2 eV, 2.5 at 5.9 eV and 3.8 at 7.3 eV.", "Spin–orbit coupling, which is left out, narrows the band gap by 0.07 eV, and may move the onsets by as much.", "The remaining notes are on the crystal's structure and ground state.", "Its volume ends 6% smaller than in the measured structure from which it began. The calculation leaves out thermal and zero-point expansion."]}, "run_times": {"this_property": ["HSE06 single point with band energies (80 atoms, 6 k-points, bands at 8 k-points): 39 s on 32 vCPUs (AMD EPYC).", "r²SCAN+rVV10 single point with independent-particle optics (80 atoms, 18 k-points, 383 bands, k·p interpolation between the k-points): 83 s on 16 vCPUs (AMD EPYC).", "r²SCAN+rVV10 single point with independent-particle optics (80 atoms, 18 k-points, 1 k-point for the optics, 120 empty bands): 59 s on 16 vCPUs (AMD EPYC).", "Together these used 59 vCPU-minutes."]}}